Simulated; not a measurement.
{"material": "P6₃/mmc Ti₂AlN(0001) on P6₃/mmc MnAs(10-10)", "family": "joints between two conductors", "design": {"substrate": "MnAs", "film": "Ti2AlN", "fit": 1}, "method": "One abrupt interface between two stoichiometric slabs in vacuum, at 0 K, with the film strained to the substrate. Indices are on the axes of each space group's standard setting. Each crystal was relaxed beforehand in r²SCAN+rVV10 in VASP. The learned potential PET-MAD ranked its faces and endings, and with D3 chose the arrangement, and but for magnetic metals and some other magnets set the film's thinning and inner displacements and each slab's far face, which DFT holds as they are. r²SCAN+rVV10 in our DFT code (PAW, 480 eV, dipole correction) relaxed up to 6 Å on each side of the interface, and the same atoms of each slab alone, for up to three pairs of endings. The values are those of the pair with the highest work of separation less the cost of its two cuts, which is the potential's less what the bare slabs gain in DFT.", "check_against_measurements": {"summary": "The works were compared with published values for 30 pairs. The 6 pairs of solid elements, whose values rest on estimated surface energies, were 0.27 J/m² off (root mean square), but the 24 of a metal on a carbide, nitride or boride, mostly measured as liquid drops and then raised by 28% (the median by which the solid metals' calculated surface energies exceed their liquids' measured surface tensions), were 1.3 J/m² too high on average, and their differences hardly beat predicting none (1.15 against 1.26 J/m²). The work functions of 41 faces, nearly all of elements, were 0.31 eV off, and 0.11 eV too low on average. Works between other compounds, and the distance, are unchecked. About a fifth of the library was added after this comparison: most of its magnets, ordered alloys and semimetals, every crystal of over 24 atoms, and those with Pr, Nd or a noble gas.", "properties": {"work of separation": {"bar": "missed, with an error in a change of 1.18 J/m², against a bar of 0.45 and 1.44 for predicting no change", "least_change_taken_as_resolved": "1.45 J/m²"}, "contact potential": {"bar": "missed, with an error in a change of 0.41 eV, against a bar of 0.30 and 0.82 for predicting no change", "least_change_taken_as_resolved": "0.45 eV"}}}, "warnings": ["r²SCAN often makes a magnetic metal's moments too large, as it may MnAs's.", "Nothing tests how far the two crystals would react in time, or whether this interface could be grown. Other faces, endings or oxygen contents can give very different values."], "substrate": {"formula": "MnAs", "space_group": "P6_3/mmc", "lattice_lengths_A": [3.736, 3.736, 5.686], "face": "(10-10)", "cells_in_the_ending": 1, "outer_planes_before_relaxing": "As, Mn₂ at 1.1 Å, As at 2.2 Å", "on_the_relaxed_bare_face": "each element's outermost atom lies at a depth of 0.0 Å for As and 1.1 Å for Mn", "bare_work_function_eV": 4.89}, "film": {"formula": "Ti2AlN", "space_group": "P6_3/mmc", "lattice_lengths_A": [2.975, 2.975, 13.605], "face": "(0001)", "cells_in_the_ending": 1, "outer_planes_before_relaxing": "Ti, N at 1.2 Å, Ti at 2.3 Å", "on_the_relaxed_bare_face": "each element's outermost atom lies at a depth of 0.0 Å for Ti, 1.2 Å for N and 4.7 Å for Al", "note": "The lattice lengths are the unstrained crystal's, and the bare levels the strained film's.", "bare_work_function_eV": 4.96}, "fit": "12 cells of Ti₂AlN(0001) on 4 of MnAs(10-10), with [11-20] along [0001], in 85.0 Å² and 160 atoms; the film is strained by −3.3% and −4.4% in the plane and +2.3% along its normal", "values": {"work_of_separation_J_per_m2": 3.39, "shortest_distance_across_A": 2.44, "contact_potential_eV": 0.08}, "standard_errors": {}, "definitions": {"work_of_separation_J_per_m2": "The energy to part the interface into two relaxed slabs, with the film still strained.", "shortest_distance_across_A": "The shortest distance between an atom of the substrate and one of the film.", "contact_potential_eV": "The film's work function less the substrate's, on the bare faces that join."}, "search": ["the learned potential PET-MAD, with D3's dispersion, relaxed 32 placings of 2 pairs of endings, and has a work of separation of 4.21 J/m² for this one", "MnAs ends, before relaxing and in one cell of its face, in As, Mn₂ at 1.1 Å, As at 2.2 Å", "Ti₂AlN ends, before relaxing and in one cell of its face, in Ti, N at 1.2 Å, Ti at 2.3 Å", "the potential has no spin, and was given V in place of Mn", "in the search, magnetic MnAs kept its bulk's structure throughout"], "other_endings": [], "bonding": "shortest distance across 2.44 Å (Ti–As, the film's atom first); contacts within 1.17 times their covalent radii and 0.7 Å of both atoms' shortest: Ti–As 14.1 per nm² at 2.44–2.71 Å, Ti–Mn 18.8 per nm² at 2.82–3.24 Å", "magnetism": ["bulk MnAs is ferromagnetic, with 3.8 µB on Mn and 3.6 µB for each formula unit, which came lowest from 6 collinear starts in VASP's r²SCAN before it was relaxed, by 61 meV for each magnetic atom; longer and non-collinear orders weren't tried, and the real crystal's may differ", "in our DFT code's spheres, which differ from VASP's, its magnetic atoms nearest the interface have 3.3 to 3.6 µB on Mn, against 3.8 µB on Mn at the bare face; inside the slab they have 3.7 µB on Mn", "with spins started as in the bulk, the joined cell has 112.1 µB, and its parts 118.0"], "moments_of_the_structures_atoms_bohr_magnetons": [-0.25, 3.86, 3.86, -0.17, -0.19, 3.67, 3.66, -0.17, -0.17, 3.66, 3.65, -0.16, -0.18, 3.28, 3.61, -0.06, -0.25, 3.86, 3.86, -0.16, -0.19, 3.67, 3.67, -0.17, -0.15, 3.63, 3.66, -0.18, -0.18, 3.6, 3.6, -0.07, -0.25, 3.86, 3.86, -0.17, -0.19, 3.66, 3.67, -0.17, -0.17, 3.65, 3.66, -0.16, -0.18, 3.61, 3.28, -0.06, -0.25, 3.86, 3.86, -0.16, -0.19, 3.67, 3.67, -0.17, -0.15, 3.66, 3.63, -0.18, -0.18, 3.6, 3.59, -0.07, -0.0, -0.0, 0.0, -0.0, -0.0, 0.01, 0.01, -0.14, -0.0, -0.0, 0.0, -0.01, -0.0, 0.02, 0.01, -0.15, -0.0, -0.0, 0.0, -0.01, -0.0, 0.01, 0.01, -0.38, -0.0, -0.0, 0.0, 0.0, -0.0, 0.0, 0.0, -0.08, -0.0, -0.0, 0.0, -0.01, -0.0, 0.02, -0.01, -0.07, -0.0, -0.0, 0.0, -0.0, -0.0, 0.0, 0.01, -0.38, 0.0, -0.0, 0.0, -0.01, -0.0, 0.04, -0.01, -0.11, -0.0, -0.0, 0.0, -0.01, -0.0, 0.01, 0.01, -0.14, -0.0, -0.0, 0.0, -0.01, -0.0, 0.02, 0.01, -0.08, -0.0, -0.0, 0.0, -0.01, -0.0, 0.02, -0.01, -0.11, -0.0, -0.0, 0.0, 0.0, -0.0, 0.0, 0.0, -0.15, 0.0, -0.0, 0.0, -0.01, -0.0, 0.04, -0.01, -0.07], "structure": {"cell_A": [[0.0, 5.686, 0.0], [-14.944, 0.0, 0.0], [0.0, 0.0, 38.4]], "symbols": "As Mn Mn As As Mn Mn As As Mn Mn As As Mn Mn As As Mn Mn As As Mn Mn As As Mn Mn As As Mn Mn As As Mn Mn As As Mn Mn As As Mn Mn As As Mn Mn As As Mn Mn As As Mn Mn As As Mn Mn As As Mn Mn As Al Ti N Ti Al Ti N Ti Al Ti N Ti Al Ti N Ti Al Ti N Ti Al Ti N Ti Al Ti N Ti Al Ti N Ti Al Ti N Ti Al Ti N Ti Al Ti N Ti Al Ti N Ti Al Ti N Ti Al Ti N Ti Al Ti N Ti Al Ti N Ti Al Ti N Ti Al Ti N Ti Al Ti N Ti Al Ti N Ti Al Ti N Ti Al Ti N Ti Al Ti N Ti Al Ti N Ti", "substrate_atoms": 64, "positions_from_the_learned_potential_A": [[-11.21, 1.42, 6.56], [-9.34, 0.0, 7.64], [-9.34, 2.84, 7.64], [-7.47, 4.26, 8.72], [-9.34, 1.42, 9.8], [-11.21, 0.0, 10.88], [-11.21, 2.84, 10.88], [-9.34, 4.26, 11.96], [-11.21, 1.42, 13.04], [-9.34, 0.0, 14.11], [-9.34, 2.84, 14.11], [-7.47, 4.26, 15.19], [-9.34, 1.42, 16.27], [-11.21, 0.0, 17.35], [-11.21, 2.84, 17.35], [-9.34, 4.26, 18.43], [-7.47, 1.42, 6.56], [-5.6, 0.0, 7.64], [-5.6, 2.84, 7.64], [-3.74, 4.26, 8.72], [-5.6, 1.42, 9.8], [-7.47, 0.0, 10.88], [-7.47, 2.84, 10.88], [-5.6, 4.26, 11.96], [-7.47, 1.42, 13.04], [-5.6, 0.0, 14.11], [-5.6, 2.84, 14.11], [-3.74, 4.26, 15.19], [-5.6, 1.42, 16.27], [-7.47, 0.0, 17.35], [-7.47, 2.84, 17.35], [-5.6, 4.26, 18.43], [-3.74, 1.42, 6.56], [-1.87, 0.0, 7.64], [-1.87, 2.84, 7.64], [-0.0, 4.26, 8.72], [-1.87, 1.42, 9.8], [-3.74, 0.0, 10.88], [-3.74, 2.84, 10.88], [-1.87, 4.26, 11.96], [-3.74, 1.42, 13.04], [-1.87, 0.0, 14.11], [-1.87, 2.84, 14.11], [-0.0, 4.26, 15.19], [-1.87, 1.42, 16.27], [-3.74, 0.0, 17.35], [-3.74, 2.84, 17.35], [-1.87, 4.26, 18.43], [-14.94, 1.42, 6.56], [-13.08, 0.0, 7.64], [-13.08, 2.84, 7.64], [-11.21, 4.26, 8.72], [-13.08, 1.42, 9.8], [-14.94, 0.0, 10.88], [-14.94, 2.84, 10.88], [-13.08, 4.26, 11.96], [-14.94, 1.42, 13.04], [-13.08, 0.0, 14.11], [-13.08, 2.84, 14.11], [-11.21, 4.26, 15.19], [-13.08, 1.42, 16.27], [0.0, 0.0, 17.35], [0.0, 2.84, 17.35], [-13.08, 4.26, 18.43], [-12.01, 0.71, 31.84], [-11.18, 4.97, 29.58], [-10.34, 0.71, 28.38], [-12.0, 0.71, 27.17], [-11.17, 4.97, 24.93], [-12.0, 0.67, 22.65], [-10.35, 0.63, 21.41], [-11.2, 4.87, 20.19], [-14.5, 2.13, 31.84], [-13.67, 0.71, 29.58], [-12.84, 2.13, 28.38], [-14.49, 2.13, 27.17], [-13.66, 0.71, 24.93], [-14.49, 2.13, 22.71], [-12.81, 2.07, 21.47], [-13.66, 0.65, 20.13], [-12.01, 3.55, 31.84], [-11.18, 2.13, 29.58], [-10.34, 3.55, 28.38], [-12.0, 3.55, 27.17], [-11.17, 2.13, 24.93], [-11.99, 3.51, 22.69], [-10.36, 3.48, 21.48], [-11.18, 2.02, 20.2], [-14.5, 4.98, 31.84], [-13.67, 3.55, 29.58], [-12.84, 4.97, 28.38], [-14.49, 4.97, 27.17], [-13.66, 3.55, 24.93], [-14.48, 5.0, 22.72], [-12.84, 4.94, 21.51], [-13.72, 3.46, 20.49], [-2.05, 0.71, 31.84], [-1.21, 4.97, 29.58], [-0.38, 0.71, 28.38], [-2.04, 0.71, 27.17], [-1.2, 4.97, 24.93], [-2.05, 0.79, 22.67], [-0.35, 0.79, 21.51], [-1.17, 5.07, 20.49], [-4.54, 2.13, 31.84], [-3.71, 0.71, 29.58], [-2.87, 2.13, 28.38], [-4.53, 2.13, 27.17], [-3.7, 0.71, 24.93], [-4.53, 2.17, 22.65], [-2.87, 2.21, 21.41], [-3.7, 0.82, 20.2], [-2.05, 3.55, 31.84], [-1.21, 2.13, 29.58], [-0.38, 3.55, 28.38], [-2.04, 3.55, 27.17], [-1.2, 2.13, 24.93], [-2.07, 3.58, 22.68], [-0.43, 3.57, 21.54], [-1.21, 2.19, 20.11], [-4.54, 4.98, 31.84], [-3.71, 3.55, 29.58], [-2.87, 4.97, 28.38], [-4.53, 4.97, 27.17], [-3.7, 3.55, 24.93], [-4.51, 5.02, 22.68], [-2.88, 5.05, 21.48], [-3.73, 3.66, 20.2], [-7.03, 0.71, 31.84], [-6.2, 4.97, 29.58], [-5.36, 0.71, 28.38], [-7.02, 0.71, 27.17], [-6.19, 4.97, 24.93], [-7.02, 0.71, 22.71], [-5.34, 0.78, 21.47], [-6.25, 5.06, 20.49], [-9.52, 2.13, 31.84], [-8.69, 0.71, 29.58], [-7.85, 2.13, 28.38], [-9.51, 2.13, 27.17], [-8.68, 0.71, 24.93], [-9.52, 2.05, 22.67], [-7.82, 2.06, 21.51], [-8.68, 0.66, 20.11], [-7.03, 3.55, 31.84], [-6.2, 2.13, 29.58], [-5.36, 3.55, 28.38], [-7.02, 3.55, 27.17], [-6.19, 2.13, 24.93], [-7.01, 3.53, 22.72], [-5.37, 3.59, 21.51], [-6.19, 2.19, 20.12], [-9.52, 4.98, 31.84], [-8.69, 3.55, 29.58], [-7.85, 4.97, 28.38], [-9.51, 4.97, 27.17], [-8.68, 3.55, 24.93], [-9.54, 4.95, 22.68], [-7.9, 4.96, 21.54], [-8.65, 3.46, 20.49]], "relaxed_positions_A": [[-11.21, 1.42, 6.56], [-9.34, 0.0, 7.64], [-9.34, 2.84, 7.64], [-7.47, 4.26, 8.72], [-9.34, 1.42, 9.8], [-11.21, 0.0, 10.88], [-11.21, 2.84, 10.88], [-9.34, 4.26, 11.96], [-11.21, 1.42, 13.04], [-9.33, 0.03, 14.11], [-9.37, 2.88, 14.11], [-7.47, 4.27, 15.2], [-9.37, 1.49, 16.25], [-11.23, 0.5, 17.58], [-11.19, 3.11, 17.4], [-9.4, 4.69, 18.16], [-7.47, 1.42, 6.56], [-5.6, 0.0, 7.64], [-5.6, 2.84, 7.64], [-3.74, 4.26, 8.72], [-5.6, 1.42, 9.8], [-7.47, 0.0, 10.88], [-7.47, 2.84, 10.88], [-5.6, 4.26, 11.96], [-7.47, 1.42, 13.04], [-5.58, -0.04, 14.1], [-5.62, 2.82, 14.11], [-3.73, 4.2, 15.15], [-5.58, 1.35, 16.23], [-7.31, 0.07, 17.4], [-7.64, 2.83, 17.38], [-5.56, 3.9, 18.11], [-3.74, 1.42, 6.56], [-1.87, 0.0, 7.64], [-1.87, 2.84, 7.64], [0.0, 4.26, 8.72], [-1.87, 1.42, 9.8], [-3.74, 0.0, 10.88], [-3.74, 2.84, 10.88], [-1.87, 4.26, 11.96], [-3.74, 1.42, 13.04], [-1.89, -0.04, 14.11], [-1.86, 2.82, 14.11], [-0.0, 4.25, 15.2], [-1.9, 1.35, 16.25], [-3.72, -0.27, 17.4], [-3.76, 2.34, 17.58], [-1.92, 3.84, 18.16], [-14.94, 1.42, 6.56], [-13.08, 0.0, 7.64], [-13.08, 2.84, 7.64], [-11.21, 4.26, 8.72], [-13.08, 1.42, 9.8], [-14.94, 0.0, 10.88], [-14.94, 2.84, 10.88], [-13.08, 4.26, 11.96], [-14.94, 1.42, 13.04], [-13.09, 0.02, 14.11], [-13.05, 2.88, 14.1], [-11.21, 4.33, 15.15], [-13.05, 1.49, 16.23], [-0.16, 0.02, 17.38], [0.16, 2.77, 17.4], [-13.03, 4.63, 18.11], [-12.01, 0.71, 31.68], [-11.18, 4.97, 29.43], [-10.35, 0.71, 28.22], [-12.0, 0.71, 27.02], [-11.17, 4.97, 24.78], [-12.0, 0.69, 22.49], [-10.35, 0.67, 21.29], [-11.2, 4.91, 20.09], [-14.5, 2.13, 31.68], [-13.67, 0.71, 29.43], [-12.84, 2.13, 28.22], [-14.49, 2.13, 27.02], [-13.66, 0.71, 24.78], [-14.5, 2.13, 22.5], [-12.83, 2.1, 21.3], [-13.69, 0.69, 20.03], [-12.01, 3.56, 31.68], [-11.18, 2.13, 29.43], [-10.35, 3.55, 28.22], [-12.0, 3.55, 27.02], [-11.17, 2.13, 24.78], [-12.0, 3.53, 22.51], [-10.35, 3.51, 21.31], [-11.18, 2.07, 20.08], [-14.5, 4.98, 31.68], [-13.67, 3.55, 29.43], [-12.84, 4.98, 28.22], [-14.49, 4.98, 27.02], [-13.66, 3.55, 24.78], [-14.5, 4.99, 22.52], [-12.85, 4.96, 21.32], [-13.69, 3.51, 20.18], [-2.05, 0.71, 31.68], [-1.22, 4.97, 29.43], [-0.38, 0.71, 28.22], [-2.04, 0.71, 27.02], [-1.21, 4.97, 24.78], [-2.04, 0.74, 22.51], [-0.37, 0.74, 21.31], [-1.22, 5.03, 20.18], [-4.54, 2.13, 31.68], [-3.71, 0.71, 29.43], [-2.87, 2.13, 28.22], [-4.53, 2.13, 27.02], [-3.7, 0.71, 24.78], [-4.53, 2.15, 22.49], [-2.88, 2.17, 21.29], [-3.71, 0.77, 20.08], [-2.05, 3.56, 31.68], [-1.22, 2.13, 29.43], [-0.38, 3.55, 28.22], [-2.04, 3.55, 27.02], [-1.21, 2.13, 24.78], [-2.05, 3.57, 22.51], [-0.41, 3.56, 21.31], [-1.22, 2.14, 20.04], [-4.54, 4.98, 31.68], [-3.71, 3.55, 29.43], [-2.87, 4.98, 28.22], [-4.53, 4.98, 27.02], [-3.7, 3.55, 24.78], [-4.53, 5.0, 22.51], [-2.88, 5.02, 21.31], [-3.73, 3.61, 20.09], [-7.03, 0.71, 31.68], [-6.2, 4.97, 29.43], [-5.36, 0.71, 28.22], [-7.02, 0.71, 27.02], [-6.19, 4.97, 24.78], [-7.02, 0.71, 22.5], [-5.36, 0.75, 21.3], [-6.21, 5.02, 20.18], [-9.52, 2.13, 31.68], [-8.69, 0.71, 29.43], [-7.86, 2.13, 28.22], [-9.51, 2.13, 27.02], [-8.68, 0.71, 24.78], [-9.52, 2.1, 22.51], [-7.84, 2.1, 21.31], [-8.69, 0.7, 20.04], [-7.03, 3.56, 31.68], [-6.2, 2.13, 29.43], [-5.36, 3.55, 28.22], [-7.02, 3.55, 27.02], [-6.19, 2.13, 24.78], [-7.03, 3.54, 22.52], [-5.38, 3.57, 21.32], [-6.22, 2.16, 20.03], [-9.52, 4.98, 31.68], [-8.69, 3.55, 29.43], [-7.86, 4.98, 28.22], [-9.51, 4.98, 27.02], [-8.68, 3.55, 24.78], [-9.52, 4.96, 22.51], [-7.88, 4.97, 21.31], [-8.69, 3.5, 20.18]], "largest_force_eV_per_A": 0.076}, "run_times": ["structure search with the learned potential PET-MAD and D3 (160 atoms): 296 s on 16 vCPUs (AMD EPYC).", "r²SCAN+rVV10 relaxation of a slab in our DFT code, 4 runs (64 to 160 atoms): 175 to 3,710 s each on 16 vCPUs (AMD EPYC, Intel Xeon).", "r²SCAN+rVV10 single point of a slab in our DFT code (160 atoms): 416 s on 60 vCPUs (Intel Xeon).", "r²SCAN+rVV10 single point of a slab in our DFT code, 2 runs (64 to 96 atoms): 29 to 112 s each on 16 vCPUs (AMD EPYC, Intel Xeon)."]}